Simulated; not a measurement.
{"formula": "AuSn3Te4", "space_group": "R3m", "property": "Bader charges", "method": {"name": "r²SCAN+rVV10, with Bader's analysis of the density", "program": "our DFT code", "known_error": "In our tests on over 100 crystals, our DFT code's and VASP's mean charges of an element differed by 0.01 e in the median, and by about 0.3 e at most, in perchlorates, where our DFT code's match a calculation with all the electrons."}, "notes": ["Sites are numbered by element in the order of the structure's list, and are given only where an element's atoms differ by 0.05 e or more.", "A Bader charge is not an oxidation state: in a salt it's usually smaller, and in an alloy it also counts how the atoms share the space.", "Our own script averages the atoms' charges, and gives any maximum of the density on a bond between two like atoms of a non-metal or metalloid to those atoms.", "Electrons between the atoms, as in an electride, count as an atom's unless the density has a maximum there.", "The values leave out spin–orbit coupling."], "values": {"mean_charges_e": {"Au": -0.23, "Sn": 0.68, "Te": -0.45}, "charges_of_unlike_sites_e": {"Te1": -0.4, "Te2": -0.14, "Te3": -0.63, "Te4": -0.64}, "mean_basin_volumes_Å3": {"Au": 28.3, "Sn": 25.3, "Te": 35.9}}, "structure": {"cell": {"a": 4.353, "c": 45.352}, "sites": [["Au", "3a", 0, 0, 0], ["Sn", "3a", 0, 0, 0.1807], ["Sn", "3a", 0, 0, 0.5988], ["Sn", "3a", 0, 0, 0.7612], ["Te", "3a", 0, 0, 0.059], ["Te", "3a", 0, 0, 0.3083], ["Te", "3a", 0, 0, 0.4769], ["Te", "3a", 0, 0, 0.8936]], "relaxed_in": "r²SCAN+rVV10", "starting_structure": "a calculated one from the Alexandria database"}, "ground_state": {"method": "r²SCAN+rVV10", "program": "our DFT code", "energy_above_hull_meV_per_atom": 47, "magnetic_order": "none"}, "run_times": {"this_property": ["Our DFT code, r²SCAN+rVV10 single point with Bader charges (8 atoms, 432 k-points): 40 s on 4 vCPUs (AMD EPYC)."]}}